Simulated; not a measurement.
{"reaction": "[Mo(H₂O)₆]³⁺ + C₆H₄O₂²⁻ ⇌ [Mo(C₆H₄O₂)(H₂O)₄]⁺ + 2 H₂O", "what": "Binding of C₆H₄O₂²⁻, to give Mo(III) with 1 × catecholate, at a net charge of +1", "ligand": {"name": "catecholate", "as_a_neutral_molecule": "C₆H₆O₂", "SMILES_without_its_movable_protons,_and_with_its_donors_numbered": "[O-:1]c1ccccc1[O-:2]"}, "about": "An equilibrium in water at 25 °C and infinite dilution, of the sort that decides what wet etches, cleans and polishes dissolve and keep in solution. A complex here has one central atom, and is given in its lowest form found, with whatever number of bound waters that has. Ions and ligands are crossed to fill series, so many of these species would really precipitate, polymerise or react further, or form too slowly to be seen, and none of that is considered.", "series": ["Binding of C₆H₄O₂²⁻, to give M(III) with 1 × catecholate, at a net charge of +1", "Binding of L, with a charge of −2, to give Mo(III) with 1 × L, at a net charge of +1", "Binding of C₆H₄O₂²⁻, to give Mo(III) with n × catecholate, at a net charge of +3 − 2n"], "method": {"solvent": "There are two models of the water, both inside a continuum. The fuller one gives each solute 12 explicit outer waters, beyond any that are bound to its centre. The other has no outer waters. The continuum has no hydrogen bonds, and hydrates small or highly charged ions too weakly, so without outer waters a reaction that neutralises charge is often too favourable by many powers of ten.", "structures": "The learned potential OrbMol-v2, with a cheap continuum and corrections from DFT, searched the number of bound waters, the donors, the protons' places, the shape and the conformation. The lowest forms were then relaxed in B3LYP-D4 by PySCF, in C-PCM water with SMD's radii, with def2-SVP on H to F, def2-TZVP on heavier atoms (less the main groups' f functions), and diffuse functions on N, chalcogens and halogens. They were ranked by their free energy in ωB97M-V, the main method, less 8 kJ/mol for each bound water, which is our estimate of its gain from outer waters. The lowest was given outer waters, as were any close second and any likely form with one or two more bound waters, which may last only among outer ones. The lowest of those was then taken, by that method and the potential's vibrations, or by DFT's own where those were in doubt. It's used in every method. The model with no outer waters uses the form from which that cluster was begun, which needn't be its own lowest. Except under its clusters, a species is described below as it is with no outer waters.", "outer_waters": "The learned potential searched about 250 arrangements of the outer waters on that form, and B3LYP-D4 relaxed the whole of the likeliest cluster in which the solute keeps its protons and ligands. Its vibrations are from one-sided differences of DFT's forces, less the potential's estimate of their anharmonic error. A solute X has the chemical potential of X(H₂O)₁₂, less that of (H₂O)₁₂ at a twelfth of the liquid's concentration. One minimum so stands for the liquid's many arrangements. Bound waters may come off as it relaxes, which leaves more than 12 outer ones, and those further ones are subtracted at water's own chemical potential. The solute's conformation isn't searched again among the waters, so it may keep an inner hydrogen bond that they would really open. A free ligand, or an ion with only water's ligands, usually has the mean of two or three independent searches. Any CCSD(T) value with outer waters is ωB97M-V's, plus what CCSD(T) changes in the reaction without them, in which each proton is for this counted as H₃O⁺ less H₂O. There is none if a species has another form among the waters.", "free_energies": "All methods share the terms for nuclear motion: a rigid rotor with B3LYP-D4's unscaled harmonic vibrations, from differences of its forces, with Grimme's free-rotor entropy for modes under about 100 cm⁻¹. Small imaginary wavenumbers, which waters' nearly free turns often give, count as real. The terms include the spin's multiplicity and the symmetry number, which for a complex and its clusters is that of its donors on the nearest ideal polyhedron, halved if it's chiral and its ligand isn't. A linear complex has the whole molecule's, if that is larger. Other forms, conformers and orbital degeneracy aren't counted. Solutes are at 1 mol/L, and water is the pure liquid.", "stand_ins": "So it searched again, with a closed-shell element standing in for the centre, for the outer waters of [Mo(H₂O)₆]³⁺, and for the outer waters of [Mo(C₆H₄O₂)(H₂O)₄]⁺. DFT relaxed both results with the real element, and the second was taken if it was clearly lower or a new form.", "energies": "Final energies are single points by PySCF, in the def2-TZVPD basis with density fitting, in SMD's continuum of water at 25 °C, with SMD18's radii for Br and I and at least 2 Å for each metal. Elements past Kr have def2's scalar-relativistic core potentials, and there is no other relativity, no spin–orbit coupling and no counterpoise correction. The second continuum is C-PCM, with 1.2 times the van der Waals radii (1.32 Å for H, and at least 2.4 Å for metals) and no surface tensions. The values in a vacuum are on the same structures. There most ions with two or more negative charges don't bind their last electrons, which only the basis holds in. Open shells are unrestricted. Several fillings of the centre's open shell were tried where its levels lie close.", "water": "With outer waters, a water molecule's chemical potential is the step from (H₂O)₁₂ to (H₂O)₁₃, by the means of about 16 searches of each. Without them, it's that of one molecule in the continuum, at 55.34 mol/L.", "properties": "Charges, spins and Wiberg's bond orders are of ωB97M-V's orbitals in SMD, in intrinsic atomic orbitals that are built on the free atoms' Hartree–Fock orbitals. The frontier levels are that calculation's too, where the lowest empty one is often a diffuse state, and the dipole is about the centre of mass.", "tests": "Of 464 species that were searched again with twice the starts, 13 came out over 14 kJ/mol lower with outer waters, which is 2.5 powers of ten in a constant, and 13 as much higher. The largest fall was 25 kJ/mol. Of 925 searches of outer waters on ions that had several, 1 ended over 25 kJ/mol above their middle one, or the lower of two. Such a stray is left out, but wouldn't be noticed in a complex with a ligand, which nearly always has only one. In 189 reactions with no outer waters, ωB97M-V/def2-QZVPPD was 2.9 kJ/mol from the main method on average (4.2% of their free energies' mean size). In 189 reactions with no outer waters, ωB97M-V by Psi4 was 0.9 kJ/mol from the main method on average (1.3% of their free energies' mean size).", "runs": "The runs below include those on rival forms, whose warnings needn't apply to the forms that are used."}, "doubts": ["Some of these results are doubtful; see the notes after them."], "results": [{"model": "with 12 outer waters", "equation": "[Mo(H₂O)₆]³⁺ + C₆H₄O₂²⁻ ⇌ [Mo(C₆H₄O₂)(H₂O)₄]⁺ + 2 H₂O", "known_error": "Against 553 binding constants that were measured, or follow from measured constants, ωB97M-V's values with 12 outer waters were 2.5 powers of ten off on average (50% of their mean size), with a mean error of +1.8. The other methods' average misses were: PBE0-D3(BJ) 3.3, r²SCAN-D4 2.9, CCSD(T) 2.5 (on 131). Between like-charged cases that differ only in the ion or the ligand, the 2741 changes were off by 67% of their measured mean size, and 92% of the 1754 of a power of ten or more had the right sign. Within one oxidation state, the 2708 changes were off by 67% of their measured mean size, and 92% of the 1736 of a power of ten or more had the right sign. The check of ωB97M-V, whose marks were 2 powers of ten, 50% and 85%, was missed. For the 172 with a ligand that we class, like this one, as binding by two donors, the mean error was +2.3, with a standard deviation of 1.8. For the 22 with this case's charges, the mean error was +1.6, with a standard deviation of 1.7. For the 9 with this ligand, the mean error was +2.7, with a standard deviation of 2.2. Too few have this ion to give an error for those.", "scatter": "Independent searches of one solute's outer waters scatter by about 6 kJ/mol, which here is a standard deviation of about 1.3 in the value.", "log₁₀ K of binding": {"ωB97M-V": 23.1, "PBE0-D3(BJ)": 23.3, "r²SCAN-D4": 21.4}, "agreement": "The 3 methods agree in sign, and span 1.9, or 8% of ωB97M-V's value. They share the structures and the model of the water, whose errors aren't in that spread."}, {"model": "with no outer waters", "equation": "[Mo(H₂O)₆]³⁺ + C₆H₄O₂²⁻ ⇌ [Mo(C₆H₄O₂)(H₂O)₄]⁺ + 2 H₂O", "known_error": "Against 553 binding constants that were measured, or follow from measured constants, ωB97M-V's values with no outer waters were 9.3 powers of ten off on average (185% of their mean size), with a mean error of +9.3. The other methods' average misses were: PBE0-D3(BJ) 10.0, r²SCAN-D4 10.1, LC-ωPBE-D3(BJ) 10.4, CCSD(T) 9.1 (on 188). Between like-charged cases that differ only in the ion or the ligand, the 2741 changes were off by 121% of their measured mean size, and 93% of the 1754 of a power of ten or more had the right sign. Within one oxidation state, the 2708 changes were off by 120% of their measured mean size, and 93% of the 1736 of a power of ten or more had the right sign. The check of ωB97M-V, whose marks were 2 powers of ten, 50% and 85%, was missed. For the 172 with a ligand that we class, like this one, as binding by two donors, the mean error was +9.8, with a standard deviation of 4.6. For the 22 with this case's charges, the mean error was +14.4, with a standard deviation of 6.3. For the 9 with this ligand, the mean error was +15.7, with a standard deviation of 6.3. Too few have this ion to give an error for those.", "log₁₀ K of binding": {"ωB97M-V": 41.1, "PBE0-D3(BJ)": 41.7, "r²SCAN-D4": 41.6, "LC-ωPBE-D3(BJ)": 41.6}, "agreement": "The 4 methods agree in sign, and span 0.6, or 1% of ωB97M-V's value. They share the structures and the model of the water, whose errors aren't in that spread.", "in_another_continuum": {"ωB97M-V in C-PCM": 58.1}}], "free_energy's_parts_kJ_per_mol": {"ωB97M-V energy in a vacuum": -2608.5, "ωB97M-V SMD solvation": 2386.3, "B3LYP-D4 nuclear motion, with spin and symmetry": -12.6, "total with no outer waters": -234.8, "ωB97M-V change to the model with outer waters": 102.8, "total with 12 outer waters": -132.0}, "species": [{"species": "[Mo(H₂O)₆]³⁺", "spin": "quartet", "spins_tried": ["quartet"], "ωB97M-V_⟨S²⟩": 3.757, "coordination_number": 6, "shape": "octahedral", "bonds_to_the_centre": [{"donor": "H₂O", "B3LYP-D4_lengths_Å": [2.133, 2.134, 2.134, 2.136, 2.136, 2.136], "ωB97M-V_bond_orders": [0.38, 0.38, 0.38, 0.38, 0.38, 0.38]}], "ωB97M-V_charges_e": {"Mo": 1.62, "H₂O, on average": 0.23}, "ωB97M-V_spin_on_the_centre": 2.89, "most_positive_proton": {"on": "O", "ωB97M-V_charge_e": 0.454, "B3LYP-D4_bond_length_Å": 0.974}, "ωB97M-V_levels_eV": {"highest filled": -9.803, "lowest empty": 0.199}, "ωB97M-V_dipole_D": 5.13, "ωB97M-V_SMD_solvation_energy_kJ_per_mol": -1944.8, "B3LYP-D4_zero_point_energy_kJ_per_mol": 392.1, "symmetry_number": 24, "searched": {"relaxations by the learned potential": 264, "constitutions ranked by DFT": 4, "forms that DFT began to relax": 4}, "its_clusters_with_outer_waters": [{"hydrogen_bonds_given_to_the_outer_waters": 12, "hydrogen_bonds_taken_from_them": 3, "ωB97M-V_charge_on_them_e": 0.94, "B3LYP-D4_bonds_to_the_centre_Å": {"H₂O": [2.128, 2.128, 2.134, 2.15, 2.156, 2.162]}, "ωB97M-V_chemical_potential_less_that_with_no_outer_waters_kJ_per_mol": -83.3}, {"hydrogen_bonds_given_to_the_outer_waters": 12, "hydrogen_bonds_taken_from_them": 3, "ωB97M-V_charge_on_them_e": 0.89, "B3LYP-D4_bonds_to_the_centre_Å": {"H₂O": [2.122, 2.141, 2.144, 2.147, 2.154, 2.155]}, "ωB97M-V_chemical_potential_less_that_with_no_outer_waters_kJ_per_mol": -73.2}, {"hydrogen_bonds_given_to_the_outer_waters": 12, "hydrogen_bonds_taken_from_them": 3, "ωB97M-V_charge_on_them_e": 0.94, "B3LYP-D4_bonds_to_the_centre_Å": {"H₂O": [2.114, 2.132, 2.141, 2.143, 2.169, 2.171]}, "ωB97M-V_chemical_potential_less_that_with_no_outer_waters_kJ_per_mol": -76.7}]}, {"species": "C₆H₄O₂²⁻", "spin": "singlet", "ωB97M-V_most_negative_donor's_charge_e": -0.92, "ωB97M-V_levels_eV": {"highest filled": -6.271, "lowest empty": 1.374}, "ωB97M-V_dipole_D": 12.17, "ωB97M-V_SMD_solvation_energy_kJ_per_mol": -926.7, "B3LYP-D4_zero_point_energy_kJ_per_mol": 218.0, "symmetry_number": 2, "searched": {"relaxations by the learned potential": 132, "constitutions ranked by DFT": 1, "forms that DFT began to relax": 3}, "its_clusters_with_outer_waters": [{"hydrogen_bonds_given_to_the_outer_waters": 0, "hydrogen_bonds_taken_from_them": 6, "ωB97M-V_charge_on_them_e": -0.68, "ωB97M-V_chemical_potential_less_that_with_no_outer_waters_kJ_per_mol": -67.7}, {"hydrogen_bonds_given_to_the_outer_waters": 0, "hydrogen_bonds_taken_from_them": 6, "ωB97M-V_charge_on_them_e": -0.68, "ωB97M-V_chemical_potential_less_that_with_no_outer_waters_kJ_per_mol": -67.4}, {"hydrogen_bonds_given_to_the_outer_waters": 0, "hydrogen_bonds_taken_from_them": 6, "ωB97M-V_charge_on_them_e": -0.65, "ωB97M-V_chemical_potential_less_that_with_no_outer_waters_kJ_per_mol": -65.4}]}, {"species": "[Mo(C₆H₄O₂)(H₂O)₄]⁺", "spin": "quartet", "spins_tried": ["quartet"], "ωB97M-V_⟨S²⟩": 3.758, "coordination_number": 6, "shape": "octahedral", "opposite_each_other": ["H₂O and H₂O", "H₂O and phenolic O of C₆H₄O₂", "H₂O and phenolic O of C₆H₄O₂"], "bonds_to_the_centre": [{"donor": "phenolic O of C₆H₄O₂", "B3LYP-D4_lengths_Å": [2.033, 2.034], "ωB97M-V_bond_orders": [0.59, 0.59]}, {"donor": "H₂O", "B3LYP-D4_lengths_Å": [2.175, 2.176, 2.217, 2.219], "ωB97M-V_bond_orders": [0.33, 0.33, 0.28, 0.28]}], "ωB97M-V_charges_e": {"Mo": 1.48, "C₆H₄O₂": -1.22, "H₂O, on average": 0.19}, "ωB97M-V_spin_on_the_centre": 2.81, "most_positive_proton": {"on": "O", "ωB97M-V_charge_e": 0.444, "B3LYP-D4_bond_length_Å": 0.973}, "ωB97M-V_levels_eV": {"highest filled": -7.245, "lowest empty": 0.451}, "ωB97M-V_dipole_D": 20.14, "ωB97M-V_SMD_solvation_energy_kJ_per_mol": -423.6, "B3LYP-D4_zero_point_energy_kJ_per_mol": 487.5, "symmetry_number": 2, "searched": {"relaxations by the learned potential": 176, "constitutions ranked by DFT": 12, "forms that DFT began to relax": 9}, "other_forms": [{"form": "[Mo(C₆H₅O₂)(OH)(H₂O)₄]⁺", "spin": "quartet", "shape": "octahedral", "donors": {"phenolic O of C₆H₅O₂": 1, "H₂O": 4, "OH": 1}, "the_ligands'_movable_protons_are_on": {"phenolic O": 1}, "free_energy_above_it_with_no_outer_waters_kJ_per_mol": {"ωB97M-V": 23.6, "PBE0-D3(BJ)": 24.6, "r²SCAN-D4": 25.0, "LC-ωPBE-D3(BJ)": 25.7}}], "B3LYP-D4_harmonic_wavenumbers_cm⁻¹": "122i 91i 38 84 91 103 107 112 117 130 137 145 172 228 276 298 320 348 357 375 381 416 426 456 464 478 522 557 578 605 607 634 641 646 667 755 757 811 866 868 942 985 1037 1105 1142 1209 1273 1278 1366 1475 1505 1581 1584 1585 1587 1621 1625 3168 3174 3182 3192 3719 3721 3731 3734 3792 3792 3805 3807", "B3LYP-D4_atoms_Å": "Mo 0.000 0.000 0.000; O -1.360 -0.780 1.295; C -2.368 0.070 1.595; C -3.423 -0.248 2.455; C -4.429 0.699 2.707; C -4.379 1.959 2.101; C -3.322 2.288 1.237; C -2.317 1.352 0.980; O -1.265 1.584 0.163; H -3.451 -1.237 2.921; H -5.253 0.445 3.379; H -5.164 2.694 2.298; H -3.272 3.270 0.757; O -1.114 -0.678 -1.740; O 1.306 -1.789 -0.124; O 1.432 0.967 -1.389; O 1.195 0.665 1.693; H -2.046 -0.399 -1.776; H -1.115 -1.637 -1.908; H 0.955 -2.620 0.240; H 1.678 -2.014 -0.993; H 1.351 0.751 -2.334; H 2.380 0.913 -1.181; H 1.987 1.194 1.493; H 0.714 1.154 2.383", "its_clusters_with_outer_waters": [{"hydrogen_bonds_given_to_the_outer_waters": 8, "hydrogen_bonds_taken_from_them": 5, "ωB97M-V_charge_on_them_e": 0.36, "B3LYP-D4_bonds_to_the_centre_Å": {"phenolic O of C₆H₄O₂": [2.077, 2.081], "H₂O": [2.148, 2.154, 2.167, 2.182]}, "ωB97M-V_chemical_potential_less_that_with_no_outer_waters_kJ_per_mol": -59.8}], "the_first_cluster's_B3LYP-D4_atoms_Å": "Mo 0.000 0.000 0.000; O -1.208 -0.507 1.616; C -2.172 0.416 1.872; C -3.107 0.273 2.900; C -4.078 1.266 3.104; C -4.112 2.397 2.284; C -3.176 2.548 1.249; C -2.208 1.562 1.038; O -1.273 1.641 0.056; H -3.069 -0.617 3.533; H -4.808 1.149 3.910; H -4.868 3.170 2.444; H -3.190 3.426 0.599; O -1.312 -1.094 -1.312; O 1.283 -1.764 0.007; O 1.109 0.766 -1.697; O 1.337 1.062 1.304; H -1.968 -0.618 -1.905; H -0.850 -1.774 -1.856; H 1.102 -2.468 0.693; H 2.265 -1.549 0.024; H 1.516 0.161 -2.380; H 1.762 1.467 -1.459; H 1.969 1.653 0.835; H 1.819 0.587 2.053; O 0.167 -1.631 3.702; H -0.379 -1.174 3.015; H 0.409 -2.467 3.256; O 0.138 3.996 0.032; H -0.278 4.542 -0.652; H -0.401 3.166 0.055; O -3.077 0.157 -2.825; H -2.781 1.103 -2.757; H -2.994 -0.074 -3.762; O 2.422 -0.150 3.344; H 1.650 -0.736 3.558; H 3.160 -0.752 3.109; O -2.024 -3.077 1.298; H -2.277 -3.168 0.367; H -1.800 -2.116 1.402; O 3.833 -1.109 -0.013; H 4.181 -1.318 0.886; H 3.862 -0.141 -0.077; O 2.110 -0.917 -3.495; H 1.882 -0.669 -4.404; H 1.555 -1.706 -3.290; O 0.577 -3.642 1.764; H 0.879 -4.554 1.641; H -0.394 -3.631 1.559; O 0.487 -2.832 -2.399; H 0.898 -2.679 -1.516; H 0.429 -3.793 -2.515; O 4.578 -1.779 2.559; H 4.505 -2.728 2.750; H 5.450 -1.519 2.898; O -2.150 2.644 -2.292; H -1.795 2.322 -1.422; H -1.365 2.856 -2.818; O 2.472 2.755 -0.487; H 1.709 3.379 -0.362; H 3.270 3.291 -0.604"}], "notes_on_the_results": {"doubts": ["[Mo(C₆H₄O₂)(H₂O)₄]⁺: It has an imaginary wavenumber of 122i cm⁻¹, which was counted as real, so it may not be a minimum."]}, "run_times": ["a search by a learned potential (OrbMol-v2, with a cheap continuum), with single points by B3LYP-D4 in C-PCM water in PySCF, 3 runs (3 to 19 atoms): 18 to 160 s each on 8 vCPUs (AMD EPYC).", "relaxation of the likeliest forms by B3LYP-D4 in C-PCM water, in PySCF (19 atoms): 290 s on 8 vCPUs (AMD EPYC).", "a search by a learned potential (OrbMol-v2, with a cheap continuum), with single points and forces by B3LYP-D4 in C-PCM water in PySCF, 2 runs (19 to 31 atoms): 157 to 1,130 s each on 8 vCPUs (AMD EPYC).", "relaxation of the likeliest forms by B3LYP-D4 in C-PCM water, in PySCF, 2 runs (3 to 12 atoms): 17 to 85 s each on 4 vCPUs (AMD EPYC).", "vibrations by B3LYP-D4 in C-PCM water, in PySCF, 2 runs (3 to 12 atoms): 5 to 221 s each on 4 vCPUs (AMD EPYC).", "def2-TZVPD single points in PySCF, in four functionals in SMD water, and in ωB97M-V also in C-PCM and a vacuum, 9 runs (3 to 25 atoms): 11 to 2,168 s each on 4 vCPUs (AMD EPYC, Intel Xeon).", "vibrations by B3LYP-D4 in C-PCM water, in PySCF, 2 runs (19 to 25 atoms): 240 to 940 s each on 16 vCPUs (AMD EPYC).", "a search of outer waters by a learned potential (OrbMol-v2, with a cheap continuum), 7 runs (48 to 61 atoms): 555 to 1,509 s each on 32 vCPUs (AMD EPYC, Intel Xeon).", "relaxation with outer waters by B3LYP-D4 in C-PCM water, in PySCF, 9 runs (48 to 55 atoms): 545 to 1,372 s each on 16 vCPUs (AMD EPYC, Intel Xeon).", "a search of outer waters by a learned potential (OrbMol-v2, with a cheap continuum), with a closed-shell stand-in for the centre, 4 runs (55 to 61 atoms): 1,571 to 1,913 s each on 32 vCPUs (AMD EPYC).", "vibrations with outer waters by B3LYP-D4 in C-PCM water, in PySCF, 20 runs (48 to 61 atoms): 985 to 4,613 s each on 32 vCPUs (AMD EPYC, Intel Xeon).", "def2-TZVPD single points in PySCF, in three functionals in SMD water, 6 runs (48 to 55 atoms): 778 to 1,323 s each on 16 vCPUs (AMD EPYC, Intel Xeon).", "relaxation of the likeliest forms by B3LYP-D4 in C-PCM water, in PySCF, 2 runs (25 to 31 atoms): 242 to 1,672 s each on 16 vCPUs (AMD EPYC).", "def2-TZVPD single points in PySCF, in four functionals in SMD water, and in ωB97M-V also in C-PCM and a vacuum (28 atoms): 1,614 s on 8 vCPUs (Intel Xeon).", "vibrations by B3LYP-D4 in C-PCM water, in PySCF (28 atoms): 860 s on 32 vCPUs (Intel Xeon).", "relaxation with outer waters by B3LYP-D4 in C-PCM water, in PySCF, 2 runs (61 atoms): 895 to 1,348 s each on 32 vCPUs (AMD EPYC).", "def2-TZVPD single points in PySCF, in three functionals in SMD water (61 atoms): 1,368 s on 32 vCPUs (AMD EPYC)."]}